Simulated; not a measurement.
{"material": "Cu₃Se₂ on AlGaSb₂(110)", "family": "metallic compounds on III–V and II–VI semiconductors", "design": {"semiconductor": "AlGaSb2", "face": "(110)", "contact": "Cu3Se2"}, "name": "Cu₃Se₂ on AlGaSb₂(110)", "semiconductor": "AlGaSb2", "semiconductor_face": "(110)", "contact": "Cu3Se2", "contact_structure": "relaxed from COD 9009856", "contact_space_group": "P-42_1m", "spin": "none, so any magnetic order is left out", "terminating_element": null, "segregated_element": null, "method": "Periodic cells of alternating semiconductor and contact, each with two interfaces and its own orientation of the contact, which takes the strain. The learned potential PET-MAD chose each cell's endings and arrangement. Our DFT code then relaxed all but the semiconductor's middle in r²SCAN (PAW, 480 eV). A barrier joins r²SCAN's Fermi level to the bulk's HSE06 band edges through the electrostatic potential in that middle, with spin–orbit coupling in the valence edge. It and the interface energy are means of the cell's two interfaces. The interface energy is against the bulk semiconductor and the strained contact, whose strain energy is the learned potential's, at the chemical potentials given, which are in the middle of any range that is left free, and against the pure element for any added atoms. That with no reservoir has each cell at the potentials that favour it least, of those that the two crystals allow with the difference between the two mixed elements held as given. A relaxation has settled once its forces are under 0.12 eV/Å and the next step promises under 0.03 eV, or once they are under 0.35 eV/Å and two steps have gained under 0.03 eV.", "check_against_measurements": {"summary": "This method failed its comparison with measurements on such contacts. Against 47 published barriers of cleanly laid contacts on III–V crystals, nearly all pure metals and two on an antimony-covered face, it was 0.30 eV off (root mean square), and 0.19 eV too low on average. The difference between two contacts on one crystal was 0.22 eV off, which is worse than the 0.17 eV of predicting none, though the difference between two semiconductors under one metal did beat that. These compounds, the ordered alloys and interface energies are unchecked. So these values are this method's, and aren't known to be a real contact's.", "properties": {}}, "notes": ["every interface is clean and at 0 K; the search lets the outer 3 to 4 Å of each crystal mix, which for a reactive metal can take up most or all of the contact, as that may be only 11 Å thick", "the search is short and can miss the lowest arrangement, and the barriers have no image lowering or band bending", "the k-mesh is shifted to leave out the zone's centre, so states at a band's very edge aren't sampled; a negative barrier means that the Fermi level lies in the band, and its size is rough", "VASP supplied the band edges' small steps from the k-mesh to the true extrema, and the spin–orbit shift", "the two mixed elements' chemical potentials differ as the energies of formation of AlSb and GaSb do, or as nearly as the contact allows", "AlGaSb₂ is an ordered crystal, which stands for the alloy with equal parts", "a parent compound's calculated gap is 0.2 to 0.4 eV too narrow, so this crystal's is probably narrower than the real alloy's"], "caution": "Some of these results are doubtful; see the notes after them.", "electron_barrier_eV": 0.4, "hole_barrier_eV": 0.45, "hse06_band_gap_eV": 0.85, "interface_energy_J_per_m2": -0.14, "interface_energy_with_no_reservoir_J_per_m2": 0.13, "values_are": "means over the cells", "cells_without_a_result": 0, "barrier_standard_error_eV": 0.35, "barrier_standard_error_is": "from these cells' scatter", "chemical_potentials_against_the_elements_eV": {"Al": -0.3, "Ga": -0.23, "Sb": -0.23, "Cu": -0.16, "Se": -0.24}, "cells": [{"contact_face": "(100)", "contact_strains_percent": [0.7, -2.8], "area_angstrom2": 53.6, "formula": "Al16Cu30Ga13Sb25Se24", "electron_barrier_eV": 0.05, "hole_barrier_eV": 0.8, "interface_energy_J_per_m2": -0.22, "k_mesh": [4, 4, 1], "largest_force_eV_per_angstrom": 0.038, "relaxation_settled": true, "thickest_mixed_layer_angstrom": 2.7, "contact_atoms": 54, "contact_atoms_over_3.6_angstrom_from_the_semiconductors": 39, "structure_from_the_learned_potential": {"lattice_angstrom": [[4.358, 6.152, 0.0], [-4.358, 6.152, 0.0], [-1.687, 3.134, 47.816]], "species": ["Se", "Se", "Cu", "Cu", "Cu", "Cu", "Cu", "Cu", "Se", "Se", "Al", "Se", "Se", "Al", "Al", "Al", "Sb", "Sb", "Sb", "Sb", "Ga", "Ga", "Sb", "Al", "Al", "Sb", "Sb", "Ga", "Sb", "Ga", "Sb", "Al", "Sb", "Al", "Ga", "Sb", "Ga", "Sb", "Sb", "Al", "Sb", "Al", "Ga", "Sb", "Ga", "Sb", "Sb", "Al", "Sb", "Al", "Ga", "Sb", "Ga", "Sb", "Sb", "Al", "Sb", "Al", "Ga", "Ga", "Sb", "Sb", "Sb", "Se", "Al", "Al", "Se", "Se", "Se", "Ga", "Cu", "Cu", "Cu", "Cu", "Cu", "Cu", "Se", "Se", "Se", "Se", "Cu", "Cu", "Cu", "Cu", "Cu", "Cu", "Se", "Se", "Se", "Se", "Cu", "Cu", "Cu", "Cu", "Cu", "Cu", "Se", "Se", "Se", "Se", "Cu", "Cu", "Cu", "Cu", "Cu", "Cu", "Se", "Se"], "cartesian_positions_angstrom": [[1.841, 8.214, -20.636], [-2.555, 8.206, -20.579], [-2.705, 4.368, -20.231], [1.588, 4.366, -20.206], [0.752, 6.538, -19.434], [-3.583, 6.495, -19.341], [2.049, 8.59, -18.326], [1.339, 2.664, -18.305], [-2.979, 4.884, -17.673], [1.106, 5.0, -17.707], [-0.887, 5.629, -16.576], [-2.118, 7.867, -16.221], [2.567, 7.746, -16.18], [-4.132, 6.406, -16.078], [2.181, 3.193, -14.203], [-2.054, 2.998, -14.176], [-0.049, 4.703, -14.173], [0.098, 10.744, -14.124], [-2.212, 7.748, -12.033], [2.195, 7.642, -11.992], [-0.042, 6.203, -11.973], [0.022, 12.267, -11.938], [-0.012, 4.634, -9.815], [2.173, 3.102, -9.824], [2.196, 9.207, -9.821], [0.024, 10.751, -9.769], [-2.18, 7.708, -7.643], [-0.005, 6.16, -7.625], [2.185, 7.689, -7.63], [0.008, 12.312, -7.613], [0.0, 10.772, -5.448], [2.179, 3.076, -5.448], [0.0, 4.62, -5.448], [-2.179, 3.076, -5.448], [4.358, 6.152, -3.269], [-2.179, 7.684, -3.269], [0.0, 6.152, -3.269], [2.179, 7.684, -3.269], [0.0, 10.772, -1.09], [2.179, 3.076, -1.09], [0.0, 4.62, -1.09], [-2.179, 3.076, -1.09], [4.358, 6.152, 1.09], [-2.179, 7.684, 1.09], [0.0, 6.152, 1.09], [2.179, 7.684, 1.09], [0.0, 10.772, 3.269], [2.179, 3.076, 3.269], [0.0, 4.62, 3.269], [-2.179, 3.076, 3.269], [4.358, 6.152, 5.448], [-2.179, 7.684, 5.448], [0.0, 6.152, 5.448], [2.179, 7.684, 5.448], [-0.014, 10.73, 7.618], [-2.2, 9.199, 7.626], [0.009, 4.62, 7.632], [2.193, 9.223, 7.625], [0.023, 6.235, 9.744], [4.318, 6.117, 9.783], [-2.195, 7.646, 9.806], [2.182, 7.74, 9.856], [0.05, 4.597, 11.798], [-0.063, 10.734, 11.82], [-2.086, 9.24, 11.913], [-2.275, 3.26, 11.946], [-2.161, 8.198, 14.036], [2.124, 8.566, 14.134], [0.433, 5.317, 14.366], [3.041, 5.525, 14.514], [-0.071, 1.491, 14.829], [0.031, 7.589, 14.943], [-0.969, 3.728, 15.754], [-1.229, 9.571, 15.879], [-0.105, 11.885, 16.633], [-0.062, 5.771, 16.856], [0.043, 1.908, 17.24], [0.051, 8.082, 17.355], [2.097, 4.962, 17.499], [-2.294, 4.995, 17.389], [2.228, 8.824, 18.074], [-2.21, 8.767, 18.154], [-1.159, 6.641, 19.036], [3.252, 6.657, 19.001], [2.185, 4.481, 19.96], [-2.184, 4.482, 19.864], [2.087, 8.3, 20.482], [-2.289, 8.283, 20.533], [0.017, 5.208, 20.68], [0.031, 11.363, 20.688], [-0.057, 7.551, 21.298], [-0.092, 1.394, 21.302], [-1.113, 9.718, 22.212], [-1.134, 3.565, 22.191], [-0.069, 5.717, 23.098], [-0.059, 11.876, 23.112], [0.041, 8.062, 23.691], [0.018, 1.917, 23.692], [2.088, 5.004, 23.924], [-2.269, 4.975, 23.919], [2.177, 8.795, 24.497], [-2.18, 8.804, 24.435], [-1.13, 6.608, 25.357], [3.201, 6.638, 25.377], [2.254, 4.465, 26.307], [-2.059, 4.438, 26.321], [2.078, 8.237, 26.925], [-2.282, 8.255, 26.794]]}, "structure_relaxed_in_r2scan": {"lattice_angstrom": [[4.358, 6.152, 0.0], [-4.358, 6.152, 0.0], [-1.69, 3.135, 47.752]], "species": ["Se", "Se", "Cu", "Cu", "Cu", "Cu", "Cu", "Cu", "Se", "Se", "Al", "Se", "Se", "Al", "Al", "Al", "Sb", "Sb", "Sb", "Sb", "Ga", "Ga", "Sb", "Al", "Al", "Sb", "Sb", "Ga", "Sb", "Ga", "Sb", "Al", "Sb", "Al", "Ga", "Sb", "Ga", "Sb", "Sb", "Al", "Sb", "Al", "Ga", "Sb", "Ga", "Sb", "Sb", "Al", "Sb", "Al", "Ga", "Sb", "Ga", "Sb", "Sb", "Al", "Sb", "Al", "Ga", "Ga", "Sb", "Sb", "Sb", "Se", "Al", "Al", "Se", "Se", "Se", "Ga", "Cu", "Cu", "Cu", "Cu", "Cu", "Cu", "Se", "Se", "Se", "Se", "Cu", "Cu", "Cu", "Cu", "Cu", "Cu", "Se", "Se", "Se", "Se", "Cu", "Cu", "Cu", "Cu", "Cu", "Cu", "Se", "Se", "Se", "Se", "Cu", "Cu", "Cu", "Cu", "Cu", "Cu", "Se", "Se"], "cartesian_positions_angstrom": [[1.859, 8.187, -20.63], [-2.527, 8.184, -20.559], [-2.701, 4.332, -20.212], [1.596, 4.347, -20.21], [0.748, 6.522, -19.426], [-3.559, 6.468, -19.32], [2.042, 8.556, -18.327], [1.374, 2.657, -18.303], [-2.998, 4.855, -17.637], [1.099, 4.994, -17.698], [-0.89, 5.623, -16.598], [-2.12, 7.876, -16.194], [2.553, 7.764, -16.157], [-4.14, 6.439, -16.106], [2.182, 3.198, -14.202], [-2.064, 3.014, -14.172], [-0.052, 4.716, -14.183], [0.085, 10.778, -14.131], [-2.211, 7.752, -12.026], [2.183, 7.651, -11.986], [-0.044, 6.201, -11.982], [0.015, 12.276, -11.938], [-0.016, 4.647, -9.819], [2.171, 3.102, -9.82], [2.19, 9.212, -9.816], [0.017, 10.77, -9.769], [-2.183, 7.702, -7.638], [-0.007, 6.153, -7.628], [2.179, 7.685, -7.626], [0.004, 12.308, -7.611], [0.0, 10.772, -5.448], [2.179, 3.076, -5.448], [0.0, 4.62, -5.448], [-2.179, 3.076, -5.448], [4.358, 6.152, -3.269], [-2.179, 7.684, -3.269], [0.0, 6.152, -3.269], [2.179, 7.684, -3.269], [0.0, 10.772, -1.09], [2.179, 3.076, -1.09], [0.0, 4.62, -1.09], [-2.179, 3.076, -1.09], [4.358, 6.152, 1.09], [-2.179, 7.684, 1.09], [0.0, 6.152, 1.09], [2.179, 7.684, 1.09], [0.0, 10.772, 3.269], [2.179, 3.076, 3.269], [0.0, 4.62, 3.269], [-2.179, 3.076, 3.269], [4.358, 6.152, 5.448], [-2.179, 7.684, 5.448], [0.0, 6.152, 5.448], [2.179, 7.684, 5.448], [-0.01, 10.741, 7.616], [-2.205, 9.2, 7.642], [0.009, 4.642, 7.629], [2.203, 9.22, 7.645], [0.03, 6.236, 9.755], [4.331, 6.116, 9.782], [-2.193, 7.65, 9.818], [2.199, 7.733, 9.865], [0.05, 4.594, 11.809], [-0.051, 10.735, 11.787], [-2.08, 9.248, 11.944], [-2.275, 3.26, 11.974], [-2.162, 8.199, 14.058], [2.098, 8.596, 14.168], [0.427, 5.288, 14.396], [3.063, 5.508, 14.526], [-0.097, 1.468, 14.823], [0.024, 7.568, 14.946], [-0.981, 3.731, 15.772], [-1.213, 9.602, 15.878], [-0.114, 11.878, 16.641], [-0.071, 5.785, 16.864], [0.062, 1.905, 17.234], [0.057, 8.091, 17.35], [2.081, 4.974, 17.54], [-2.298, 4.997, 17.416], [2.248, 8.813, 18.054], [-2.194, 8.778, 18.15], [-1.141, 6.647, 19.032], [3.251, 6.647, 19.004], [2.196, 4.469, 19.954], [-2.174, 4.48, 19.85], [2.072, 8.304, 20.469], [-2.303, 8.275, 20.528], [0.025, 5.209, 20.694], [0.041, 11.359, 20.698], [-0.068, 7.559, 21.27], [-0.116, 1.392, 21.275], [-1.132, 9.725, 22.196], [-1.151, 3.571, 22.177], [-0.097, 5.73, 23.089], [-0.071, 11.876, 23.106], [0.055, 8.073, 23.662], [0.031, 1.922, 23.658], [2.066, 5.011, 23.896], [-2.288, 4.975, 23.899], [2.2, 8.792, 24.482], [-2.167, 8.81, 24.399], [-1.107, 6.596, 25.31], [3.229, 6.622, 25.34], [2.287, 4.451, 26.27], [-2.021, 4.431, 26.304], [2.085, 8.227, 26.876], [-2.282, 8.234, 26.742]]}}, {"contact_face": "(100)", "contact_strains_percent": [0.5, -2.6], "area_angstrom2": 80.4, "formula": "Al22Cu35Ga18Sb36Se30", "electron_barrier_eV": 0.75, "hole_barrier_eV": 0.09, "interface_energy_J_per_m2": -0.05, "rough_electron_barriers_at_the_semiconductors_upper_and_lower_faces_from_the_field_in_its_middle_eV": [0.63, 0.88], "k_mesh": [4, 4, 1], "largest_force_eV_per_angstrom": 0.04, "relaxation_settled": true, "thickest_mixed_layer_angstrom": 2.1, "contact_atoms": 65, "contact_atoms_over_3.6_angstrom_from_the_semiconductors": 45, "structure_from_the_learned_potential": {"lattice_angstrom": [[4.358, 6.152, 0.0], [-8.716, 6.152, 0.0], [3.905, -3.216, 42.17]], "species": ["Cu", "Se", "Se", "Se", "Cu", "Cu", "Cu", "Cu", "Al", "Al", "Se", "Se", "Se", "Se", "Se", "Se", "Cu", "Al", "Cu", "Cu", "Sb", "Ga", "Sb", "Sb", "Ga", "Sb", "Ga", "Sb", "Al", "Al", "Sb", "Al", "Sb", "Sb", "Ga", "Ga", "Sb", "Ga", "Sb", "Sb", "Al", "Sb", "Al", "Sb", "Al", "Ga", "Sb", "Ga", "Sb", "Ga", "Sb", "Sb", "Al", "Sb", "Al", "Sb", "Al", "Ga", "Sb", "Ga", "Sb", "Ga", "Sb", "Sb", "Al", "Sb", "Al", "Sb", "Al", "Ga", "Sb", "Ga", "Sb", "Ga", "Sb", "Sb", "Al", "Sb", "Al", "Sb", "Al", "Ga", "Ga", "Sb", "Sb", "Sb", "Ga", "Sb", "Sb", "Al", "Al", "Al", "Al", "Se", "Se", "Se", "Se", "Se", "Se", "Cu", "Cu", "Cu", "Cu", "Cu", "Cu", "Cu", "Cu", "Cu", "Se", "Se", "Se", "Se", "Se", "Se", "Cu", "Cu", "Cu", "Cu", "Cu", "Cu", "Cu", "Cu", "Cu", "Se", "Se", "Se", "Se", "Se", "Se", "Cu", "Cu", "Cu", "Cu", "Cu", "Cu", "Cu", "Cu", "Cu", "Se", "Se", "Se"], "cartesian_positions_angstrom": [[1.78, 3.762, -19.738], [-4.872, 10.615, -18.616], [-3.352, 6.51, -18.578], [-2.085, 2.376, -18.433], [-5.706, 5.959, -18.132], [0.043, 3.346, -17.969], [-1.254, 7.502, -17.926], [-3.807, 5.937, -16.303], [-5.402, 10.744, -16.26], [-2.557, 2.139, -16.088], [-6.186, 5.917, -15.783], [1.069, 3.75, -15.798], [-0.436, 7.583, -15.666], [-3.794, 9.128, -15.351], [3.37, 6.707, -15.163], [-2.506, 4.354, -14.975], [-7.538, 7.707, -14.803], [-0.284, 5.402, -14.587], [-5.118, 7.49, -14.322], [-4.71, 4.941, -14.116], [-2.619, 10.218, -13.263], [0.156, 6.151, -12.218], [-6.573, 7.886, -12.173], [-2.094, 1.612, -12.131], [-4.445, 6.23, -12.029], [-2.157, 7.689, -11.911], [-8.638, 6.296, -11.685], [-0.044, 4.69, -9.919], [-2.161, 3.027, -9.899], [2.136, 3.155, -9.892], [-4.342, 4.618, -9.861], [-2.141, 9.187, -9.717], [-4.324, 10.727, -9.687], [-6.541, 7.731, -7.682], [0.028, 6.128, -7.673], [-4.378, 6.144, -7.664], [-2.186, 1.571, -7.638], [-0.009, 0.046, -7.59], [-2.165, 7.646, -7.568], [-4.358, 4.62, -5.448], [-2.179, 9.228, -5.448], [-4.358, 10.772, -5.448], [2.179, 3.076, -5.448], [0.0, 4.62, -5.448], [-2.179, 3.076, -5.448], [-4.358, 6.152, -3.269], [-2.179, 7.684, -3.269], [4.358, 6.152, -3.269], [-6.537, 7.684, -3.269], [0.0, 6.152, -3.269], [2.179, 7.684, -3.269], [-4.358, 4.62, -1.09], [-2.179, 9.228, -1.09], [-4.358, 10.772, -1.09], [2.179, 3.076, -1.09], [0.0, 4.62, -1.09], [-2.179, 3.076, -1.09], [-4.358, 6.152, 1.09], [-2.179, 7.684, 1.09], [4.358, 6.152, 1.09], [-6.537, 7.684, 1.09], [0.0, 6.152, 1.09], [2.179, 7.684, 1.09], [-4.358, 4.62, 3.269], [-2.179, 9.228, 3.269], [-4.358, 10.772, 3.269], [2.179, 3.076, 3.269], [0.0, 4.62, 3.269], [-2.179, 3.076, 3.269], [-4.358, 6.152, 5.448], [-2.179, 7.684, 5.448], [4.358, 6.152, 5.448], [-6.537, 7.684, 5.448], [0.0, 6.152, 5.448], [2.179, 7.684, 5.448], [-0.075, 4.546, 7.532], [2.171, 3.148, 7.58], [-4.336, 4.6, 7.596], [-2.185, 9.246, 7.669], [-4.344, 10.799, 7.681], [-2.208, 2.955, 7.681], [-4.322, 6.378, 9.564], [-0.048, 6.102, 9.638], [-6.563, 7.81, 9.749], [2.211, 7.466, 9.815], [-2.102, 7.754, 9.993], [-4.165, 12.095, 10.036], [-4.943, 4.713, 11.439], [-0.467, 4.339, 11.579], [-2.822, 3.08, 11.68], [1.601, 2.726, 12.13], [-3.59, 11.139, 12.366], [-2.224, 7.407, 12.74], [2.952, 4.201, 13.457], [-4.221, 6.295, 13.516], [-7.702, 7.065, 13.68], [-0.609, 5.816, 13.74], [-2.831, 2.33, 13.888], [-2.222, 9.517, 13.881], [-2.665, 4.66, 14.563], [-4.4, 8.74, 14.64], [3.206, 7.05, 14.661], [1.631, 5.024, 15.362], [-5.951, 6.974, 15.447], [-0.087, 9.154, 15.544], [-0.921, 5.272, 16.302], [-2.518, 9.267, 16.362], [0.508, 1.125, 16.55], [2.6, 6.598, 16.928], [-4.76, 8.562, 16.967], [-3.163, 4.577, 16.953], [-6.83, 5.392, 17.137], [0.495, 3.456, 16.944], [-0.998, 7.517, 17.082], [-4.643, 6.259, 17.69], [2.62, 4.267, 17.745], [1.178, 8.382, 17.75], [-2.94, 7.993, 18.63], [-4.422, 12.079, 18.704], [-1.46, 3.899, 18.61], [-6.363, 5.697, 19.565], [0.892, 3.601, 19.49], [-0.562, 7.713, 19.54], [-4.09, 6.373, 20.119], [-5.606, 10.458, 20.133], [-2.673, 2.248, 20.124], [-1.998, 9.572, 20.32], [0.893, 1.348, 20.347], [-0.513, 5.42, 20.318], [-2.689, 4.555, 20.925], [-4.157, 8.735, 20.956], [3.085, 6.632, 20.993], [-5.882, 7.046, 21.782], [1.377, 4.974, 21.851], [-0.108, 9.047, 21.775], [-2.482, 9.217, 22.799], [0.489, 0.962, 22.797], [-1.014, 5.004, 22.8], [-3.378, 4.39, 23.31], [-4.774, 8.558, 23.314], [2.565, 6.532, 23.348]]}, "structure_relaxed_in_r2scan": {"lattice_angstrom": [[4.358, 6.152, 0.0], [-8.716, 6.152, 0.0], [3.898, -3.22, 42.165]], "species": ["Cu", "Se", "Se", "Se", "Cu", "Cu", "Cu", "Cu", "Al", "Al", "Se", "Se", "Se", "Se", "Se", "Se", "Cu", "Al", "Cu", "Cu", "Sb", "Ga", "Sb", "Sb", "Ga", "Sb", "Ga", "Sb", "Al", "Al", "Sb", "Al", "Sb", "Sb", "Ga", "Ga", "Sb", "Ga", "Sb", "Sb", "Al", "Sb", "Al", "Sb", "Al", "Ga", "Sb", "Ga", "Sb", "Ga", "Sb", "Sb", "Al", "Sb", "Al", "Sb", "Al", "Ga", "Sb", "Ga", "Sb", "Ga", "Sb", "Sb", "Al", "Sb", "Al", "Sb", "Al", "Ga", "Sb", "Ga", "Sb", "Ga", "Sb", "Sb", "Al", "Sb", "Al", "Sb", "Al", "Ga", "Ga", "Sb", "Sb", "Sb", "Ga", "Sb", "Sb", "Al", "Al", "Al", "Al", "Se", "Se", "Se", "Se", "Se", "Se", "Cu", "Cu", "Cu", "Cu", "Cu", "Cu", "Cu", "Cu", "Cu", "Se", "Se", "Se", "Se", "Se", "Se", "Cu", "Cu", "Cu", "Cu", "Cu", "Cu", "Cu", "Cu", "Cu", "Se", "Se", "Se", "Se", "Se", "Se", "Cu", "Cu", "Cu", "Cu", "Cu", "Cu", "Cu", "Cu", "Cu", "Se", "Se", "Se"], "cartesian_positions_angstrom": [[1.762, 3.777, -19.711], [-4.857, 10.624, -18.626], [-3.335, 6.506, -18.587], [-2.066, 2.385, -18.429], [-5.712, 5.971, -18.122], [0.039, 3.366, -17.941], [-1.237, 7.51, -17.919], [-3.812, 5.945, -16.304], [-5.389, 10.761, -16.268], [-2.55, 2.148, -16.087], [-6.159, 5.984, -15.789], [1.089, 3.736, -15.798], [-0.427, 7.578, -15.666], [-3.759, 9.178, -15.358], [3.37, 6.72, -15.167], [-2.501, 4.388, -15.014], [-7.555, 7.717, -14.742], [-0.255, 5.395, -14.59], [-5.114, 7.564, -14.339], [-4.719, 4.915, -14.122], [-2.651, 10.251, -13.218], [0.151, 6.128, -12.213], [-6.606, 7.868, -12.184], [-2.11, 1.621, -12.133], [-4.481, 6.237, -11.947], [-2.177, 7.67, -11.943], [-8.674, 6.288, -11.672], [-0.046, 4.678, -9.917], [-2.152, 3.01, -9.877], [2.14, 3.135, -9.858], [-4.353, 4.586, -9.839], [-2.178, 9.169, -9.712], [-4.342, 10.73, -9.67], [-6.543, 7.711, -7.673], [0.035, 6.112, -7.665], [-4.378, 6.142, -7.648], [-2.19, 1.556, -7.63], [-0.013, 0.046, -7.573], [-2.159, 7.622, -7.575], [-4.358, 4.62, -5.448], [-2.179, 9.228, -5.448], [-4.358, 10.772, -5.448], [2.179, 3.076, -5.448], [0.0, 4.62, -5.448], [-2.179, 3.076, -5.448], [-4.358, 6.152, -3.269], [-2.179, 7.684, -3.269], [4.358, 6.152, -3.269], [-6.537, 7.684, -3.269], [0.0, 6.152, -3.269], [2.179, 7.684, -3.269], [-4.358, 4.62, -1.09], [-2.179, 9.228, -1.09], [-4.358, 10.772, -1.09], [2.179, 3.076, -1.09], [0.0, 4.62, -1.09], [-2.179, 3.076, -1.09], [-4.358, 6.152, 1.09], [-2.179, 7.684, 1.09], [4.358, 6.152, 1.09], [-6.537, 7.684, 1.09], [0.0, 6.152, 1.09], [2.179, 7.684, 1.09], [-4.358, 4.62, 3.269], [-2.179, 9.228, 3.269], [-4.358, 10.772, 3.269], [2.179, 3.076, 3.269], [0.0, 4.62, 3.269], [-2.179, 3.076, 3.269], [-4.358, 6.152, 5.448], [-2.179, 7.684, 5.448], [4.358, 6.152, 5.448], [-6.537, 7.684, 5.448], [0.0, 6.152, 5.448], [2.179, 7.684, 5.448], [-0.068, 4.561, 7.533], [2.17, 3.145, 7.587], [-4.335, 4.617, 7.589], [-2.18, 9.252, 7.666], [-4.344, 10.805, 7.676], [-2.208, 2.971, 7.672], [-4.312, 6.371, 9.577], [-0.04, 6.107, 9.634], [-6.558, 7.793, 9.756], [2.204, 7.474, 9.801], [-2.101, 7.747, 9.981], [-4.19, 12.09, 10.036], [-4.961, 4.699, 11.425], [-0.443, 4.347, 11.576], [-2.805, 3.102, 11.668], [1.609, 2.718, 12.136], [-3.615, 11.137, 12.358], [-2.222, 7.411, 12.754], [2.95, 4.161, 13.503], [-4.228, 6.266, 13.524], [-7.723, 7.06, 13.682], [-0.604, 5.81, 13.76], [-2.844, 2.369, 13.889], [-2.218, 9.529, 13.905], [-2.664, 4.681, 14.601], [-4.381, 8.7, 14.648], [3.195, 7.112, 14.67], [1.616, 5.034, 15.365], [-5.937, 6.947, 15.433], [-0.093, 9.158, 15.557], [-0.884, 5.253, 16.287], [-2.52, 9.241, 16.349], [0.509, 1.092, 16.544], [2.592, 6.603, 16.936], [-4.753, 8.568, 16.985], [-3.152, 4.595, 16.979], [-6.828, 5.376, 17.142], [0.503, 3.43, 16.965], [-0.989, 7.514, 17.096], [-4.658, 6.266, 17.68], [2.628, 4.271, 17.732], [1.17, 8.398, 17.747], [-2.921, 8.003, 18.612], [-4.41, 12.071, 18.698], [-1.435, 3.899, 18.588], [-6.359, 5.697, 19.556], [0.889, 3.596, 19.474], [-0.555, 7.715, 19.545], [-4.097, 6.382, 20.111], [-5.627, 10.477, 20.138], [-2.674, 2.269, 20.117], [-2.009, 9.574, 20.321], [0.882, 1.34, 20.345], [-0.516, 5.413, 20.321], [-2.706, 4.579, 20.918], [-4.174, 8.752, 20.933], [3.064, 6.643, 20.981], [-5.884, 7.026, 21.766], [1.363, 4.966, 21.861], [-0.123, 9.048, 21.763], [-2.469, 9.219, 22.788], [0.507, 0.94, 22.775], [-1.01, 5.003, 22.791], [-3.369, 4.395, 23.297], [-4.771, 8.552, 23.288], [2.591, 6.541, 23.34]]}}], "notes_on_the_results": {"notes": ["at electron barriers under 0.15 eV the Fermi level is inside r²SCAN's own conduction band, whose electrons may hold the barrier up", "at hole barriers under −0.03 eV the Fermi level is inside r²SCAN's own valence band, whose holes may hold the barrier up", "in all of its cells the two crystals have mixed, so the interface isn't abrupt: the barrier there is that of the mixed layer found, and not of the contact's own crystal and face, and the interface energy includes the heat of that reaction, as far as this thin cell and short search let it go", "the search could add or remove atoms at the chemical potentials given, as if from a reservoir, and the interface energy includes what that gained; had the two crystals been their only source, with pure elements left over or the alloy's proportions shifted, the same cells would give 0.13 J/m², or less if those elements reacted in turn"]}, "run_times": ["structure search with the learned potential PET-MAD, 5 runs (93 to 153 atoms): 324 to 916 s each on 16 vCPUs (AMD EPYC, Intel Xeon).", "r²SCAN relaxation in our DFT code, 2 runs (108 to 141 atoms): 126 to 218 s each on 16 vCPUs (Intel Xeon).", "r²SCAN single point in our DFT code (108 atoms): 772 s on 16 vCPUs (AMD EPYC).", "r²SCAN single point in our DFT code (141 atoms): 206 s on 60 vCPUs (Intel Xeon)."]}